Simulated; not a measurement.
{"formula": "K6AmO6", "space_group": "R-3", "property": "band gap", "method": {"name": "HSE06, without phonons or spin–orbit coupling", "program": "our DFT code", "known_error": "We have no test on such magnets, and in our tests on four magnetic dioxides of actinides HSE06 missed the measured gap by 0.3 eV on average."}, "notes": ["The least direct gap is taken within one spin.", "With americium this gap may depend on the code: in our one test, of its diiodide, VASP's was 0.4 eV narrower than our DFT code's.", "Spin–orbit coupling, which is left out, splits a partly filled f shell, and may change this gap markedly.", "Coordinates of k are in the reciprocal axes of the conventional cell.", "The remaining notes are on the crystal's structure and ground state.", "Nearly all the compounds of Am from which the hull is built are copies of like elements' compounds, so a missing competing phase is likelier than usual.", "A partly filled 5f shell has several states in r²SCAN, and a calculation can end in one that is up to 0.1 eV per atom above the lowest, with another gap and another ranking of the magnetic orders. In our tests against measurement, r²SCAN bound trivalent americium too weakly, by about 0.8 eV for each Am atom, and tetravalent by 0.4. So it can make americium divalent where it really isn't.", "r²SCAN puts the filled 5f levels of americium too high and the empty ones too low, so the real gap may be much wider than r²SCAN's, as it was by 1.5 to 2 eV in our tests of three dioxides.", "r²SCAN can choose the wrong magnetic order, or give one to a crystal that really has none."], "caution": "The crystal's structure or ground state is in some doubt; see the notes after the results.", "values": {"band_gap_eV": 2.2, "gap_type": "indirect, but nearly direct", "least_direct_gap_eV": 2.21, "least_direct_gap_at": "zone-boundary point k = (0.5, 0.5, 0)", "band_gap_with_spin_orbit_eV": null}, "structure": {"cell": {"a": 10.17, "c": 8.129}, "sites": [["K", "18f", 0.0478, 0.2602, 0.6622], ["Am", "3a", 0, 0, 0], ["O", "18f", 0.0368, 0.1845, 0.1499]], "relaxed_in": "r²SCAN", "starting_structure": "a guess, made by putting other elements into another crystal's structure, with its cell estimated from like compounds, by learned potentials and a fit to DFT's volumes"}, "ground_state": {"method": "r²SCAN", "program": "our DFT code", "energy_above_hull_meV_per_atom": 0, "band_gap_eV": 0.5, "band_gap_with_spin_orbit_eV": 0.54, "magnetic_order": "ferromagnetic", "kind_of_order_is_decided_in_this_method": false}, "notes_on_the_results": {"notes": ["Both edges belong to the majority spin.", "HSE06 with spin–orbit coupling isn't set up here for magnets. The change that the coupling makes in r²SCAN would leave a gap of 2.24 eV, but what it does to this partly filled shell there needn't hold in HSE06.", "The remaining notes are on the crystal's structure and ground state.", "The crystal's relaxation moved far from the starting structure.", "The ground state's moments on americium are the spins alone, without the orbital moments that spin–orbit coupling brings. The real moments on americium, and their order, may be quite different, or they may vanish.", "The magnetic order is undecided, since the lowest states are too close to rank with confidence.", "A distortion to a lower symmetry shifts atoms by up to 0.02 Å, which is averaged out in the structure that is given."]}, "run_times": {"this_property": ["Our DFT code, HSE06 single point with band energies (13 atoms, 36 k-points, bands at 6 k-points, spin-polarised): 19 min on 16 vCPUs (Intel Xeon).", "Our DFT code, PBEsol+U single point, 2 runs (13 atoms, 18 k-points, spin-polarised): 20 to 39 s each on 4 vCPUs (Intel Xeon).", "Our DFT code, PBEsol+U single point (13 atoms, 18 k-points, spin-polarised): 20 s on 16 vCPUs (Intel Xeon).", "Our DFT code, PBEsol+U search for the lowest filling of the orbitals (13 atoms, 18 k-points, spin-polarised, light settings): 39 s on 4 vCPUs (Intel Xeon).", "Our DFT code, HSE06 single point (13 atoms, 36 k-points, spin-polarised): 3.8 min on 16 vCPUs (Intel Xeon).", "Together these used 6.4 vCPU-hours."]}}